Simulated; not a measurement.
{"formula": "AgFe(CO3)2", "space_group": "R-3", "property": "refractive index and optical absorption", "method": {"name": "r²SCAN+U by independent particles, moved to HSE06's gap, without excitons, local fields, phonons or spin–orbit coupling", "program": "dft", "known_error": "We have no test on magnets, and in our tests on 54 other crystals with direct gaps over 1.2 eV, it missed the refractive index measured below the gap by 3% on average."}, "notes": ["In a magnet one shift for all transitions is crude, and those within an ion's own shell, which colour many such crystals, are missing.", "The onsets share the error of HSE06's gap. In our tests on 44 magnetic insulators of 3d metals, HSE06 missed the measured gap, mostly an edge of absorption, by 0.7 eV on average, and was usually too wide.", "The remaining notes are on the crystal's structure and ground state.", "A non-collinear magnetic order, of which none was calculated, may be lower.", "In our tests on oxides, the gap in r²SCAN with a U missed measured ones by 0.5 eV on average, and was about as often too wide as too narrow.", "r²SCAN+U can choose the wrong magnetic order, or give one to a crystal that really has none."], "caution": "Some of these results are doubtful; see the notes after them.", "structure": {"cell": {"a": 4.797, "c": 16.345}, "sites": [["Ag", "3a", 0, 0, 0], ["Fe", "3b", 0, 0, 0.5], ["C", "6c", 0, 0, 0.2366], ["O", "18f", 0.0418, 0.2861, 0.2378]], "relaxed_in": "r²SCAN+U (U = 2.5 eV on Fe)", "starting_structure": "a calculated one from the Alexandria database"}, "values": {"refractive_index_at_long_wavelengths": 1.97, "electronic_permittivity": 3.88, "refractive_index_at_589_nm": 2.14, "refractive_index_at_589_nm_by_polarisation": {"across c": 2.21, "along c": 2.0}, "birefringence_at_long_wavelengths": 0.217, "birefringence_at_589_nm": 0.218, "abbe_number": null, "onset_of_direct_absorption_at_1_per_μm_eV": 2.69, "onset_above_band_gap_eV": 0.06, "onset_of_direct_absorption_at_10_per_μm_eV": 2.75, "direct_absorption_at_589_nm_per_μm": 0, "efficiency_of_an_ideal_solar_cell_0.5_μm_thick_by_direct_absorption_percent": 7.6}, "ground_state": {"method": "r²SCAN+U", "program": "dft", "energy_above_hull_meV_per_atom": 0, "magnetic_order": "antiferromagnetic"}, "notes_on_the_results": {"notes": ["Every transition is moved up by 1.11 eV, which makes the least direct gap 2.69 eV, as in HSE06. The band gap in HSE06 is 2.63 eV, and without phonons nothing is absorbed between the two.", "The transition across r²SCAN+U's least direct gap is weak: its Kane energy 2|p|²/m is 0.02 eV, as a mean over polarisations (0.03 across c and 0.01 along c). No transition at that point up to 3.0 eV higher has a mean Kane energy of 1 eV. But absorption is strong just above that gap, so the transition across the least direct gap doesn't describe the edge.", "The polarisations' onsets lie close together: their spread, from where one reaches 1 per μm to where all do, is 0.02 eV.", "Up to 10 eV, the mean ε₂, smoothed, has 5 peaks, of which the lowest in energy and the most prominent are 5.8 at 2.9 eV, 1.7 at 3.8 eV, 2.4 at 6.0 eV and 2.1 at 7.4 eV.", "The mean index rises by 0.3287 from 656 to 486 nm, for an Abbe number of 3.5, which doesn't count, since the crystal absorbs at or near those wavelengths.", "Sunlight (AM1.5G) offers 4.7 mA/cm² above the band gap of 2.63 eV, of which a film 500 nm thick on a mirror, with no reflection at its front, absorbs 3.6 by direct transitions. With only the radiative loss of a perfect absorber with that gap, a film's efficiency would be 7.6%.", "The order of its spins splits polarisations that the given structure makes alike, so the spread of the onsets is unsure, and the birefringence may owe something to that order."]}, "run_times": {"this_property": ["HSE06 single point with band energies (20 atoms, 45 k-points, bands at 9 k-points, spin-polarised): 61 s on 16 vCPUs (AMD EPYC).", "r²SCAN+U single point with independent-particle optics, 2 runs (20 atoms, 216 k-points, spin-polarised): 64 s (1 k-point for the optics, 37 empty bands) and 42 min (62 empty bands) on 16 vCPUs (AMD EPYC).", "Together these used 12 vCPU-hours."]}}